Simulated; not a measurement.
{"formula": "RbIrPbH6", "space_group": "P3m1", "property": "relaxed structure and formation energy", "method": {"name": "r²SCAN", "program": "dft", "known_error": "On compounds other than oxides and halides in our tests, it missed measured formation enthalpies by 0.06 eV per atom and volumes by 1.6% on average. Its competing phases and elements may have used any of our builds. Put on one zero, their energies agreed within 0.13 meV per atom in nine of ten, but about one magnetic run in fifty ended in another state."}, "notes": ["A learned potential took the relaxation's first steps, and DFT finished it. No distortion of lower symmetry was looked for, except any that an order of spins or orbitals brings, so the crystal may be unstable against one.", "The values with spin–orbit coupling rest on a further run, with no atom moved. All the others leave it out. In our tests on four compounds of Pb, formation energies lay 0.12 eV per atom below measured enthalpies on average without the coupling, and 0.03 below with it.", "The hull is built from a list of measured and predicted phases of these elements, in the same method. Most of those were relaxed by a learned potential and then loosely by DFT, which in a few left the potential's cell as it was.", "In our tests the cohesive energies of 22 transition metals missed by 0.4 eV per atom on average, and a compound carries its elements' errors in proportion.", "Without spin–orbit coupling, which lowers free atoms of Tl, Pb, Bi and Po, the cohesive energy is too high.", "The formation energy leaves out zero-point energy, which matters with so much hydrogen.", "A label such as H1 counts that element's sites, in the structure's order.", "The formation energy is relative to bcc Rb, fcc Ir, fcc Pb and H₂ molecules.", "The gap in r²SCAN is typically 20 to 30% too narrow, by our tests.", "With spin–orbit coupling a gap in r²SCAN is usually too narrow, so it needn't be nearer the real one than the gap without."], "structure": {"cell": {"a": 5.137, "c": 5.648}, "sites": [["Rb", "1a", 0, 0, 0], ["Ir", "1b", "1/3", "2/3", 0.3957], ["Pb", "1c", "2/3", "1/3", 0.5318], ["H", "3d", 0.1779, 0.8221, 0.5567], ["H", "3d", 0.4818, 0.5182, 0.211]], "relaxed_in": "r²SCAN", "before_relaxation": {"source": "a calculated one from the Alexandria database", "space_group": "P3m1", "cell": {"a": 5.135, "c": 5.535}, "sites": [["Rb", "1a", 0, 0, 0], ["Ir", "1b", "1/3", "2/3", 0.3923], ["Pb", "1c", "2/3", "1/3", 0.5364], ["H", "3d", 0.1755, 0.8245, 0.5571], ["H", "3d", 0.4816, 0.5184, 0.2004]]}}, "values": {"formation_energy_eV_per_atom": -0.205, "energy_above_hull_meV_per_atom": 28, "cohesive_energy_eV_per_atom": 2.95, "band_gap_eV": 2.28, "gap_is_direct": false, "least_direct_gap_eV": 2.52, "density_g_per_cm3": 6.32, "volume_Å3_per_atom": 14.34, "magnetic_order": "none", "formation_energy_with_spin_orbit_eV_per_atom": -0.183, "band_gap_with_spin_orbit_eV": 2.1, "least_direct_gap_with_spin_orbit_eV": 2.33, "dimensions_of_bonding": 3, "is_polar": true, "nearest_neighbours_Å": {"Ir–H": 1.66, "Pb–H": 2.45, "Rb–H": 2.84}, "neighbours": {"Rb": "9 H (6 at 2.84 and 3 at 2.96 Å)", "Ir": "6 H (3 at 1.66 and 3 at 1.68 Å) and 3 Pb at 3.06 Å [IrH₆ octahedron, angles 86 to 93°]", "Pb": "9 H (3 at 2.45 and 6 at 2.57 Å) and 3 Ir at 3.06 Å", "H1": "1 Ir at 1.66 Å, 2 Pb at 2.57 Å and 1 Rb at 2.96 Å", "H2": "1 Ir at 1.68 Å, 1 Pb at 2.45 Å and 2 Rb at 2.84 Å"}, "shortest_distances_of_other_pairs_Å": {"Rb–Ir": 3.71, "Rb–Pb": 3.97}, "lowest_mixture_of_other_formulas": [{"formula": "RbIrH8", "space_group": "I422", "share_of_atoms": 0.617, "formation_energy_eV_per_atom": -0.219, "structure_is_from": "our own calculations"}, {"formula": "Rb2IrH7", "space_group": "P2_1", "share_of_atoms": 0.247, "formation_energy_eV_per_atom": -0.373, "structure_is_from": "our own calculations"}, {"formula": "Pb", "share_of_atoms": 0.111}, {"formula": "Ir", "share_of_atoms": 0.025}], "energy_above_that_mixture_meV_per_atom": 22}, "notes_on_the_results": {"notes": ["Through its 6 H, Ir shares faces with 3 Pb. Through its 9 H, Pb shares faces with 3 Ir, and corners with 6 Pb. That count leaves out Rb.", "The crystal lies 28 meV per atom above another structure of this formula, one from our own calculations in space group P4/nmm. That structure has a formation energy of −0.233 eV per atom and 13.9 Å³ per atom, and is listed with 18 atoms in its primitive cell. On its own mesh of k-points, that structure's gap is 1.7 eV in r²SCAN.", "No moments survive from a start with parallel spins.", "The band gap is indirect, from a point near k = (0.25, 0.25, 0) to L. The least direct gap lies at a point near k = (0, 0.49, 0.27). Here k is in the reciprocal axes of the conventional cell."]}, "run_times": {"relaxation_and_ground_state": ["The learned potential PET-MAD, first guess at the structure, which DFT may not use (9 atoms): 12 s on 4 vCPUs (AMD EPYC).", "r²SCAN single point, 3 runs (9 atoms): from 5 s (4×4×4 k-mesh) to 9 s (448 k-points) on 4 vCPUs (AMD EPYC), summing to 21 s.", "r²SCAN relaxation (9 atoms, 100 k-points, 6 steps): 8 s on 4 vCPUs (AMD EPYC).", "r²SCAN single point with band energies, 3 runs (9 atoms, 100 k-points): from 7 s (bands at 45 k-points) to 8 s (bands at 76 k-points) on 4 vCPUs (AMD EPYC), summing to 22 s.", "r²SCAN+SOC single point with band energies (9 atoms, 4×4×4 k-mesh, bands at 11 k-points): 9 s on 4 vCPUs (AMD EPYC).", "r²SCAN+SOC single point with band energies (9 atoms, 4×4×4 k-mesh, with a search for the band edges over many further k-points): 10 s on 16 vCPUs (AMD EPYC).", "Together these used 7.5 vCPU-minutes."]}}